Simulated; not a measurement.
{"fragment": "CH2NH", "formula": "CH3N", "face": "Ru(10-11)", "about": "Part of a network of reactions for the thermal atomic layer deposition of Ru on itself. The slab was cut from the crystal at rev-vdW-DF2's lattice (a = 2.711, c = 4.276 Å), and is 6.5 Å thick, with its lowest 50% of atoms held. In rev-vdW-DF2 its surface energy is 10% above that of the lowest face that was tried, (0001). In rev-vdW-DF2's tests of this slab with Cl, CO and an adatom, a finer k-mesh than the energies' moved an energy of adsorption by up to 0.02 eV (1.0%), a wider cell (where the site was the same) by 0.008 eV (0.4%), and more held layers by 0.09 eV (4.8%), where the percentages are of those energies' mean size.", "method": "Plane-wave PAW DFT. rev-vdW-DF2 made the structures and vibrations, from starts that learned potentials proposed, and r²SCAN+rVV10, optB88-vdW and RPBE are single points on those structures. optB88-vdW is close kin to rev-vdW-DF2, so their agreement shows little, and RPBE has no dispersion, so it binds large fragments too weakly. A star marks what is adsorbed. Each fragment is alone in its cell on a clean face, where a film that grows is crowded and rough. Energies are electronic, with no zero-point energy unless they say so. The slab is Ru56, with its lowest 28 atoms held, in a cell of 0.93 nm² by 22.5 Å, with a dipole correction. Its k-mesh is 2×2 shifted for structures and 3×3 for energies, which are extrapolated from a Gaussian smearing of 0.2 eV. Each energy had a search for lower electronic states. rev-vdW-DF2's also tested for a magnet, and the other methods have spin only where it found one. Free molecules and solids were relaxed in rev-vdW-DF2 too, in cells and meshes of their own, and each method has one cutoff for them and the slab. Atoms count as bonded within 1.22 times the sum of their covalent radii plus 0.1 Å, and hollows of different stacking aren't told apart. Wavenumbers are with the slab held still, so by the reduced mass the stretch of a bond to one of its atoms is too low, by up to about half where that atom is much the lighter.", "search": "The learned potential PET-MAD relaxed 40 starts, which were made by docking it at random sites. It then tried 16 changes to the lowest. Another learned potential relaxed 96 more starts. DFT relaxed 5 of the proposed structures.", "known_errors": ["Against 9 binding energies of H, O and small molecules on Ru, Rh and Ir, derived from measurements, the mean absolute error was 0.33 eV (29% of the mean size) in rev-vdW-DF2, 0.49 (43%) in r²SCAN+rVV10, 0.33 (29%) in optB88-vdW and 0.29 (25%) in RPBE. In rev-vdW-DF2, all of them were too strong. RPBE's error is mostly that of NH₃ and two alkanes, which it binds too weakly or not at all. In rev-vdW-DF2, 7 differences between them of over 0.2 eV (0.61 on average) were 25% off, and 100% had the right sign. So rev-vdW-DF2 missed our pass mark (0.2 eV and 25%, with differences under 50% off and 85% right in sign). Trends between faces are barely tested. No measured case had a halogen, a precursor or a large ligand, or was on Mo or a compound.", "A random 75 early fragments were searched again, about three times as hard and from another seed. In rev-vdW-DF2 that found a state over 0.1 eV lower (3% of a mean formation energy) in 6 of them, by at most 0.8 eV. The larger ones among them had had about 50 to 65 starts on PET-MAD, where later ones have 112."], "adsorption_energy_eV": {"reaction": "CH2NH(g) → CH2NH*", "rev-vdW-DF2": -2.44, "r²SCAN+rVV10": -2.7, "optB88-vdW": -2.31, "RPBE": -1.46, "range": "1.24 eV, 56% of their mean size (0.39 eV without RPBE)", "signs": "agree"}, "formation_energy_eV": {"reaction": "CH4(g) + NH3(g) → CH2NH* + 2 H2(g)", "rev-vdW-DF2": -0.03, "r²SCAN+rVV10": -0.01, "optB88-vdW": 0.04, "RPBE": 1.0, "range": "1.03 eV, 381% of their mean size (0.07 eV without RPBE)", "signs": "too near zero to tell"}, "desorption": {"about": "Whole, by detailed balance with an ideal gas, assuming that every collision sticks with no barrier, on 15 sites a nm². It may react sooner. The adsorbate's atoms vibrate harmonically on a rigid slab, with imaginary modes and those under 50 cm⁻¹ raised to that, which understates the entropy of what is loosely bound.", "°C": [200, 300, 400], "rev-vdW-DF2_zero_point_change_on_adsorbing_eV": 0.01, "free_energy_of_adsorption_at_10_Pa_eV": {"rev-vdW-DF2": [-1.14, -0.86, -0.59], "r²SCAN+rVV10": [-1.4, -1.12, -0.85], "optB88-vdW": [-1.0, -0.73, -0.45], "RPBE": [-0.16, 0.12, 0.39]}, "log10_rate_constant_per_s": {"rev-vdW-DF2": [-7.9, -3.4, -0.3], "r²SCAN+rVV10": [-10.7, -5.7, -2.2], "optB88-vdW": [-6.5, -2.3, 0.7], "RPBE": [2.5, 5.2, 7.0], "range": [13.2, 10.9, 9.2], "range_without_RPBE": [4.2, 3.4, 2.9]}}, "in_rev-vdW-DF2": {"bonded": "C to 2 Ru; H to 1 Ru; N to 2 Ru", "bonds_to_the_slab_Å": {"C1–Ru(s)": [2.14, 2.28], "H2–Ru(s)": [1.89], "N4–Ru(s)": [2.08, 2.08]}, "own_bonds_Å": {"C1–H2": 1.19, "C1–H3": 1.11, "C1–N4": 1.44, "N4–H5": 1.03}, "bader_charge_e": -0.54, "bader_charges_e": {"C1": 0.06, "H2": -0.01, "H3": 0.06, "N4": -1.02, "H5": 0.38}, "work_function_eV": {"clean": 5.2, "with_it": 4.56}, "d_band_centre_of_the_bonded_atoms_when_clean_eV": -1.38, "largest_move_of_a_slab_atom_Å": 0.09, "wavenumbers_cm-1": "244 297 392 421 495 505 657 991 1008 1063 1219 1412 2071 2901 3349", "poses_and_their_eV_above_it_on_the_structures_mesh": [["C to 2 Ru; H to 1 Ru; N to 2 Ru", 0.0], ["C to 2 Ru; H to 1 Ru; N to 2 Ru", 0.07], ["C to 2 Ru; H to 1 Ru; N to 2 Ru", 0.19], ["C to 2 Ru; H to 1 Ru; N to 2 Ru", 0.24], ["C to 1 Ru; N to 2 Ru", 0.3]], "structure_Å": "C1 0.00 0.00 1.51; H2 1.09 -0.47 1.63; H3 -0.48 -0.37 2.44; N4 0.07 1.44 1.40; H5 0.14 1.96 2.29; Ru(s) 1.26 -0.73 -0.24; Ru(s) -1.41 -0.74 0.07; Ru(s) 1.24 1.99 -0.23; Ru(s) -1.43 2.01 0.09"}, "run_times": ["a search for a fragment's poses with the learned potential PET-MAD (61 atoms): 109 s on 16 vCPUs (AMD EPYC).", "relaxations with a learned potential, and not DFT (61 atoms): 10 s on one shared H100.", "rev-vdW-DF2 relaxation of a slab, 6 runs (56 to 61 atoms): 27 to 153 s each on 16 vCPUs (AMD EPYC, Intel Xeon).", "rev-vdW-DF2 single point on a slab, with a search for lower electronic states, 3 runs (56 to 61 atoms): 19 to 346 s each on 16 vCPUs (AMD EPYC).", "r²SCAN+rVV10 single point on a slab, with a search for lower electronic states, 2 runs (56 to 61 atoms): 134 to 388 s each on 16 vCPUs (AMD EPYC, Intel Xeon).", "optB88-vdW single point on a slab, with a search for lower electronic states, 2 runs (56 to 61 atoms): 44 to 45 s each on 16 vCPUs (AMD EPYC).", "RPBE single point on a slab, with a search for lower electronic states, 2 runs (56 to 61 atoms): 40 to 65 s each on 16 vCPUs (Intel Xeon).", "rev-vdW-DF2 force constants of an adsorbate by finite differences in the DFT code (61 atoms): 307 s on 16 vCPUs (AMD EPYC)."]}